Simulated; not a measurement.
{"formula": "V5Mo", "space_group": "Cmmm", "property": "magnetic moments under pressure", "method": {"name": "r²SCAN, from cells of slightly less and more volume with the shape and atoms relaxed, at 0 K", "program": "dft", "known_error": "In our tests of r²SCAN on three strongly magnetic metals, the net moment's fall with pressure was within 12% of the measured one in two of them, but three times too small in YFe₂, and in 29 crystals whose d ln m/d ln V was 1 or more, another meta-GGA found no magnetic order in half, and typically differed by a factor of two in the rest."}, "caution": "The crystal's structure or ground state is in some doubt; see the notes after the results.", "values": {"log_moment_slope_with_log_volume": 18.7, "hydrostatic_bulk_modulus_GPa": 168}, "structure": {"cell": {"a": 4.25, "b": 12.815, "c": 3.018}, "sites": [["V", "2a", 0, 0, 0], ["V", "4i", 0, 0.3331, 0], ["V", "4j", 0, 0.1714, 0.5], ["Mo", "2c", 0.5, 0, 0.5]], "relaxed_in": "r²SCAN", "starting_structure": "a calculated one from the Alexandria database"}, "ground_state": {"method": "r²SCAN", "program": "dft", "energy_above_hull_meV_per_atom": 12, "magnetic_order": "antiferromagnetic", "kind_of_order_is_decided_in_this_method": false}, "notes_on_the_results": {"notes": ["With 2% less and more volume (steps of 0.02 in ln V), and the shape and atoms relaxed, in the same magnetic order, the pressure changes by +3.47 and −3.26 GPa, which is a bulk modulus of 168 GPa. Each 1% of volume changes a by 0.33%, b by 0.35% and c by 0.32%.", "The integral of the spin density's size, which is 0.31 μB per atom, changes by −44.86% when squeezed and by +29.97% when stretched, so d ln m/d ln V is 18.71.", "The remaining notes are on the crystal's structure and ground state.", "Another structure of this formula, one built by analogy with a form of VW₄Mo, in space group P-3m1, lies 9 meV per atom below the crystal.", "The magnetic order is undecided, since the lowest states are too close to rank with confidence. Only some starts reach its moments, and DFT often gives such a metal moments that the real one lacks, so this one's may not be real."]}, "run_times": {"this_property": ["r²SCAN relaxation in a fixed cell, 10 runs (12 atoms, 540 k-points, spin-polarised): from 33 s (1 step) to 2.8 min (4 steps) on 16 vCPUs (Intel Xeon), summing to 14 min."]}}